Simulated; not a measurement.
{"material": "amorphous SiO₂/largely crystalline HfO₂ with an oxide layer of 75% La and 25% Zr", "family": "dipole layers between amorphous silica and largely crystalline hafnia", "design": {"dopant": "La", "codopant": "Zr", "share": 25}, "added_cations_1e14_per_cm2": {"La": 5.44, "Zr": 1.81}, "method": "Learned potentials made this structure. NEP89 quenched the two films, and PET-MAD relaxed them, and then, with every mass set to 25 u, melted the middle of the stack at 5000 K, held it at 3200 K for 4.5 ps, cooled it to 1400 K in 9 ps and then to 100 K, and relaxed it. r²SCAN at 500 eV (PAW, Γ point, dipole correction) then relaxed it for up to 12 steps, towards 0.12 eV/Å. Atoms tagged 0 stayed where the potentials put them, and those tagged 2 moved as one body. The undoped stacks' and crystalline oxides' values were calculated beforehand in the DFT code, with the same PAW files. A threshold shift is the vacuum step of a blank, which is the same stack with a layer of HfO₂, less this stack's.", "check_against_measurements": "This method missed its check: for six elements, differences between mean shifts were 0.32 V off, where 0.25 was allowed and predicting no change gives 0.44. That supports a large change's direction, and not its size. The other quantities are unchecked. No measured shift was compared for Zr.", "limits": "There is no silicon channel, gate metal or fixed charge, and the layer was put at the interface by hand. The potentials have no explicit long-range electrostatics. PET-MAD's energies favour large dipoles more than r²SCAN's do, so it probably exaggerates differences between layers. The slab's free faces can set its gap. The melt's height is fixed by an assumed volume for each oxide, which the added thickness mostly repeats.", "note": "This is one small glass. Its step scatters from glass to glass by 0.6 to 1.2 V, depending on the layer, so only the mean of many is a prediction. A state's shares are as the DFT code divides it among the atoms, and another division would give other shares.", "zero_of_the_shifts": "The blank only adds HfO₂ to HfO₂, which should shift nothing, yet its vacuum step lies 0.26 ± 0.05 V from that of the stack with no layer, for an unknown cause. So the zero of these shifts is unsure by about that much, and those from the blank were mostly more negative than the measured ones.", "threshold_shift_of_all_cells_V": {"mean": -0.582, "standard_error": 0.071, "cells": 128, "mean_from_the_stack_with_no_layer": -0.317}, "r2SCAN": {"vacuum_step_hafnia_less_silica_eV": -1.993, "slab_gap_eV": 3.632, "highest_filled_state_shares": {"O": 0.94, "Si": 0.02, "Hf": 0.0, "Zr": 0.0, "La": 0.04}, "lowest_empty_state_shares": {"O": 0.39, "Si": 0.0, "Hf": 0.61, "Zr": 0.0, "La": 0.0}, "threshold_shift_V": 0.977, "largest_force_left_eV_per_angstrom": 0.105, "dopants": {"La": {"effective_coordination_number": 5.33, "oxygen_bond_angstrom": 2.427, "share_of_its_oxygens_on_Si": 0.64, "share_of_its_oxygens_on_Hf": 0.27}, "Zr": {"effective_coordination_number": 5.5, "oxygen_bond_angstrom": 2.114, "share_of_its_oxygens_on_Si": 0.36, "share_of_its_oxygens_on_Hf": 0.36}}, "Si_O_Si_bridges": 40, "oxygens_on_one_Si": 16, "O_O_bonds": 0}, "structure_from_the_learned_potentials": {"cell_angstrom": [10.5, 10.5, 29.0], "elements": "O Si O O O Si Si Si Si O O Si O O O O Si O O O O O O Si O Si O O O O O Si O O O O Si O O Si O O Si O Si Si O O O Si Si Si Si O Si Si O Si O O O Si Si O O O O O O O O O O Hf O O O Hf Hf Hf O O O Hf O O O O Hf Hf Hf Hf O Hf Hf O O O O O Hf Hf O O O Hf Hf Hf O O O O O O O Hf O O O O O O O Hf O O Hf Hf Hf O O Hf O O O O Hf O O O O O O Hf Zr O O O O La Zr O O La La O O La O La O O O O La", "tags": "100111011111110000011000110101110111101010111000010100011101000001110001222211122121211111112122112221212221222211121112211212122111221122112212111111111111111111111", "positions_angstrom": [[5.682, 8.53, 12.11], [4.524, 10.298, 5.715], [1.972, 4.996, 6.261], [3.192, 10.305, 9.789], [1.897, 2.976, 9.906], [4.77, 3.803, 12.487], [3.104, 3.962, 6.831], [8.778, 7.755, 11.586], [6.156, 8.226, 10.563], [1.175, 8.694, 9.795], [9.271, 8.7, 12.742], [2.152, 9.481, 10.782], [1.701, 0.856, 14.711], [7.338, 2.27, 9.474], [4.598, 0.019, 7.353], [3.506, 0.895, 5.052], [0.924, 6.164, 6.726], [7.426, 4.479, 6.108], [9.435, 8.549, 8.425], [9.022, 2.032, 11.545], [7.733, 8.474, 10.559], [1.912, 10.171, 6.657], [0.801, 6.593, 8.295], [9.848, 1.529, 6.059], [3.082, 8.469, 11.713], [0.731, 5.983, 15.76], [3.828, 8.836, 5.491], [6.772, 0.613, 11.461], [4.62, 3.964, 6.164], [9.126, 1.483, 19.778], [2.307, 5.45, 10.772], [0.062, 7.682, 9.246], [3.237, 8.404, 8.009], [4.364, 0.2, 12.62], [5.741, 5.118, 12.633], [3.608, 4.466, 18.105], [4.244, 9.059, 12.68], [7.57, 10.186, 7.308], [5.607, 2.481, 12.906], [2.565, 8.672, 6.535], [7.853, 6.564, 12.308], [9.697, 3.078, 6.466], [5.871, 0.885, 12.778], [5.919, 6.625, 10.434], [6.726, 5.695, 11.501], [2.15, 1.126, 5.935], [9.974, 0.565, 7.372], [9.91, 5.659, 6.342], [6.497, 2.114, 6.695], [2.91, 4.217, 9.908], [7.138, 0.727, 6.125], [7.998, 1.292, 10.6], [8.919, 4.444, 6.814], [8.658, 4.427, 8.432], [4.135, 9.626, 8.638], [7.37, 3.857, 9.24], [5.435, 9.057, 9.412], [7.209, 5.019, 16.589], [6.092, 4.233, 8.31], [1.333, 10.325, 11.852], [2.488, 2.455, 6.831], [8.942, 10.105, 8.19], [6.124, 3.7, 6.767], [1.508, 7.546, 6.052], [8.492, 1.073, 5.28], [7.407, 4.51, 10.699], [8.802, 0.212, 9.68], [9.878, 7.038, 10.598], [3.309, 4.565, 8.296], [6.03, 0.002, 5.179], [0.724, 1.404, 5.202], [4.19, 3.73, 10.97], [3.586, 2.87, 22.13], [5.336, 3.986, 22.412], [0.089, 5.396, 21.93], [5.329, 5.357, 23.88], [1.706, 6.778, 19.626], [7.384, 0.301, 19.768], [7.065, 5.979, 19.861], [7.089, 1.403, 23.521], [7.087, 0.146, 21.939], [6.967, 2.007, 18.668], [1.835, 0.107, 23.893], [5.335, 3.188, 18.482], [7.083, 8.12, 22.122], [5.372, 9.885, 19.983], [1.934, 8.934, 16.086], [2.382, 5.66, 15.676], [1.822, 8.2, 17.902], [3.337, 0.293, 19.851], [0.095, 5.639, 19.882], [1.813, 3.036, 18.419], [3.574, 5.397, 21.93], [8.972, 3.081, 18.451], [8.84, 3.985, 22.414], [8.833, 5.36, 23.881], [3.862, 2.017, 19.063], [5.314, 4.302, 20.264], [8.841, 0.107, 23.891], [5.336, 0.108, 23.894], [5.334, 9.238, 22.421], [3.544, 5.737, 19.737], [3.583, 0.146, 21.938], [0.163, 4.297, 18.445], [0.088, 2.87, 22.132], [3.58, 6.648, 23.515], [1.837, 3.987, 22.418], [0.037, 10.494, 19.802], [0.088, 0.148, 21.933], [0.082, 8.122, 22.125], [5.34, 2.55, 23.941], [1.829, 7.8, 23.945], [8.737, 4.286, 20.216], [5.225, 6.908, 20.083], [0.011, 9.186, 18.267], [3.588, 1.401, 23.521], [0.336, 6.894, 17.1], [3.642, 7.156, 18.101], [6.436, 0.252, 14.166], [1.839, 2.55, 23.948], [5.334, 7.798, 23.943], [9.54, 1.173, 14.914], [8.82, 9.474, 20.388], [7.081, 6.65, 23.51], [0.472, 6.878, 14.412], [7.079, 5.396, 21.926], [5.165, 8.41, 18.404], [8.834, 9.238, 22.418], [0.088, 1.399, 23.522], [1.541, 1.374, 19.551], [8.04, 6.399, 16.361], [8.782, 8.063, 17.607], [7.09, 2.871, 22.127], [8.83, 7.8, 23.942], [1.82, 9.446, 20.302], [1.967, 4.224, 20.247], [1.832, 9.238, 22.418], [3.582, 8.121, 22.131], [3.393, 9.753, 18.151], [10.426, 2.079, 17.46], [1.833, 5.358, 23.892], [8.838, 2.551, 23.948], [6.766, 4.854, 18.21], [0.082, 6.652, 23.515], [0.546, 2.507, 15.249], [6.979, 7.56, 18.481], [2.344, 2.878, 16.45], [8.037, 3.588, 16.585], [5.582, 8.988, 16.535], [0.752, 2.014, 11.549], [3.875, 4.27, 15.827], [9.031, 6.759, 19.42], [3.715, 4.091, 13.718], [0.169, 9.456, 14.394], [7.674, 0.863, 16.046], [0.074, 4.521, 15.679], [5.08, 2.73, 16.536], [1.755, 5.486, 12.948], [5.797, 5.262, 15.783], [6.624, 7.924, 14.773], [7.807, 9.96, 18.05], [4.201, 8.585, 14.197], [0.93, 3.393, 13.392], [8.572, 8.957, 15.77], [3.565, 10.469, 15.666]]}, "structure_after_r2SCAN": {"cell_angstrom": [10.5, 10.5, 29.0], "elements": "O Si O O O Si Si Si Si O O Si O O O O Si O O O O O O Si O Si O O O O O Si O O O O Si O O Si O O Si O Si Si O O O Si Si Si Si O Si Si O Si O O O Si Si O O O O O O O O O O Hf O O O Hf Hf Hf O O O Hf O O O O Hf Hf Hf Hf O Hf Hf O O O O O Hf Hf O O O Hf Hf Hf O O O O O O O Hf O O O O O O O Hf O O Hf Hf Hf O O Hf O O O O Hf O O O O O O Hf Zr O O O O La Zr O O La La O O La O La O O O O La", "tags": "100111011111110000011000110101110111101010111000010100011101000001110001222211122121211111112122112221212221222211121112211212122111221122112212111111111111111111111", "positions_angstrom": [[5.645, 8.549, 11.969], [4.524, 10.298, 5.715], [1.972, 4.996, 6.261], [3.226, 10.344, 9.786], [1.622, 3.329, 9.88], [4.576, 3.979, 12.357], [3.104, 3.962, 6.831], [8.726, 7.833, 11.561], [6.15, 8.17, 10.452], [1.199, 8.765, 9.728], [8.97, 8.847, 12.747], [2.136, 9.561, 10.745], [1.778, 1.534, 14.265], [7.46, 2.265, 9.342], [4.598, 0.019, 7.353], [3.506, 0.895, 5.052], [0.924, 6.164, 6.726], [7.426, 4.479, 6.108], [9.435, 8.549, 8.425], [8.885, 1.916, 11.628], [7.721, 8.441, 10.443], [1.912, 10.171, 6.657], [0.801, 6.593, 8.295], [9.848, 1.529, 6.059], [3.0, 8.523, 11.72], [0.986, 6.729, 15.499], [3.828, 8.836, 5.491], [6.548, 0.732, 11.172], [4.62, 3.964, 6.164], [9.253, 2.337, 19.467], [2.387, 5.775, 10.614], [0.094, 7.722, 9.234], [3.237, 8.404, 8.009], [4.281, 0.244, 12.452], [5.723, 5.124, 12.534], [3.82, 5.26, 17.696], [4.24, 9.099, 12.598], [7.57, 10.186, 7.308], [5.281, 2.581, 12.797], [2.565, 8.672, 6.535], [7.873, 6.568, 12.229], [9.697, 3.078, 6.466], [5.727, 1.05, 12.517], [5.953, 6.57, 10.347], [6.751, 5.673, 11.449], [2.15, 1.126, 5.935], [9.974, 0.565, 7.372], [9.91, 5.659, 6.342], [6.497, 2.114, 6.695], [2.805, 4.414, 9.856], [7.138, 0.727, 6.125], [7.955, 1.276, 10.528], [8.919, 4.444, 6.814], [8.658, 4.427, 8.432], [4.135, 9.626, 8.638], [7.377, 3.85, 9.213], [5.445, 9.007, 9.316], [7.438, 5.746, 16.184], [6.092, 4.233, 8.31], [1.276, 10.433, 11.761], [2.488, 2.455, 6.831], [8.942, 10.105, 8.19], [6.124, 3.7, 6.767], [1.508, 7.546, 6.052], [8.492, 1.073, 5.28], [7.428, 4.448, 10.696], [8.81, 0.177, 9.692], [9.973, 7.171, 10.69], [3.309, 4.565, 8.296], [6.03, 0.002, 5.179], [0.724, 1.404, 5.202], [4.039, 3.82, 10.851], [3.773, 3.724, 21.691], [5.523, 4.841, 21.972], [0.276, 6.251, 21.49], [5.516, 6.212, 23.441], [1.913, 7.602, 19.287], [7.554, 1.124, 19.377], [7.231, 6.776, 19.427], [7.276, 2.258, 23.082], [7.274, 1.001, 21.5], [7.138, 2.782, 18.252], [2.022, 0.962, 23.454], [5.531, 3.981, 18.063], [7.27, 8.975, 21.683], [5.548, 10.697, 19.602], [2.015, 9.651, 15.756], [2.621, 6.443, 15.434], [2.0, 9.034, 17.632], [3.522, 1.113, 19.434], [0.29, 6.457, 19.412], [2.026, 3.814, 18.063], [3.761, 6.252, 21.49], [9.173, 3.855, 18.075], [9.027, 4.84, 21.975], [9.02, 6.214, 23.442], [4.06, 2.823, 18.662], [5.512, 5.131, 19.841], [9.028, 0.962, 23.452], [5.524, 0.962, 23.455], [5.521, 10.092, 21.982], [3.75, 6.56, 19.314], [3.77, 1.0, 21.498], [0.357, 5.068, 18.019], [0.276, 3.725, 21.693], [3.767, 7.503, 23.076], [2.024, 4.842, 21.979], [0.203, 11.407, 19.325], [0.275, 1.002, 21.494], [0.269, 8.976, 21.686], [5.527, 3.405, 23.502], [2.016, 8.655, 23.505], [8.935, 5.105, 19.781], [5.42, 7.727, 19.694], [0.169, 10.01, 17.864], [3.774, 2.255, 23.082], [0.56, 7.586, 16.873], [3.828, 7.982, 17.724], [6.466, 0.517, 13.843], [2.026, 3.404, 23.509], [5.521, 8.652, 23.504], [9.641, 1.821, 14.772], [9.029, 10.322, 19.962], [7.268, 7.505, 23.071], [0.676, 7.637, 14.174], [7.266, 6.251, 21.486], [5.35, 9.247, 18.018], [9.021, 10.093, 21.978], [0.275, 2.253, 23.082], [1.771, 2.235, 19.307], [8.308, 7.106, 16.02], [8.972, 8.847, 17.286], [7.277, 3.726, 21.688], [9.017, 8.654, 23.503], [1.977, 10.265, 19.83], [2.156, 5.068, 19.825], [2.019, 10.093, 21.979], [3.769, 8.975, 21.692], [3.554, 10.571, 17.732], [10.69, 2.751, 17.262], [2.02, 6.213, 23.452], [9.024, 3.405, 23.509], [6.953, 5.62, 17.791], [0.269, 7.506, 23.076], [0.683, 3.12, 14.954], [7.134, 8.327, 18.03], [2.522, 3.587, 16.108], [8.28, 4.326, 16.202], [5.77, 9.922, 16.221], [0.633, 2.187, 11.48], [4.027, 5.01, 15.463], [9.192, 7.584, 19.079], [3.516, 4.479, 13.492], [0.212, 10.043, 14.106], [7.637, 1.507, 15.673], [0.384, 5.255, 15.235], [5.299, 3.499, 16.144], [1.455, 5.932, 12.63], [6.042, 6.008, 15.36], [6.887, 8.498, 14.445], [7.991, 10.754, 17.689], [4.336, 8.793, 14.14], [0.672, 3.841, 13.03], [8.721, 9.669, 15.466], [3.71, 11.018, 15.212]]}, "run_times": ["melt and quench of 2 cells with the learned potential PET-MAD, 64 runs (165 atoms): 2,070 to 5,464 s each on 4 vCPUs (AMD EPYC, Intel Xeon).", "r²SCAN relaxation, 128 runs (165 atoms): 116 to 907 s each on 16 vCPUs (AMD EPYC, Intel Xeon).", "HSE06 single point, 4 runs (165 atoms): 551 to 879 s each on 16 vCPUs (AMD EPYC, Intel Xeon)."]}